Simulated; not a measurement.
{"formula": "Ca3Au3Sn2", "space_group": "Cmcm", "property": "orbital make-up of the electronic states", "method": {"name": "r²SCAN, with Löwdin's projections of the states", "program": "our DFT code", "known_error": "In our tests on 61 crystals, our DFT code and VASP agreed within 0.05 eV on a centre and 1 point on a share nine times in ten, but another choice of orbitals often changes a share by 10 to 60% of itself, and typically moves a centre by 0.1 eV, or by 0.3 for an early metal's d and 0.7 for a metal's p."}, "notes": ["Our DFT code projects the states on free atoms' orbitals, made orthogonal by Löwdin's method, and our own script averages over energy, so counts and shares are approximate.", "A shell's centre is the mean energy of the middle 80% of its filled states, over all its element's atoms, and its marks are the means around their 10% and 90% points. Its count includes its share of the bonds, so a formally empty shell has one too.", "Energies are from the Fermi level, and states are counted down to −12 eV, or −17 for Sn 5s and Sn 5p. A shell may have gaps between its marks, so its centre is a mean and needn't be a level. Weight in a distant band can pull a mark far out, and the centre too.", "Densities of states are of both spins, and are converged to about 5%, except beside narrow peaks and in dips. Those at the Fermi level are averaged over about 0.1 eV, so beside a steep edge they take in its tail.", "The rest of the states lies in shells that aren't named, such as most elements' outer s, or in no orbital, as between the atoms. Most metals' empty p shells aren't projected on, so their neighbours' counts and shares take in part of that weight.", "The empty d shell of Ca is projected on for the shares, and not for the counts.", "The d shell of Ca is wide enough to take in part of the neighbours' states, so its weight at the Fermi level can be too high.", "These states are calculated without spin–orbit coupling, which would split Au 5d and Sn 5p."], "values": {"filled_shells": {"Au 5d": {"electrons_per_atom": 9.7, "centre_eV": -4.81, "lower_mark_eV": -5.6, "upper_mark_eV": -3.8}, "Sn 5s": {"electrons_per_atom": 1.7, "centre_eV": -7.44, "lower_mark_eV": -9.4, "upper_mark_eV": -2.3}, "Sn 5p": {"electrons_per_atom": 3.5, "centre_eV": -2.71, "lower_mark_eV": -5.7, "upper_mark_eV": -0.4}}, "states_at_the_fermi_level_per_eV_per_atom": 0.55, "mean_states_per_eV_per_atom_in_ranges_from_the_fermi_level": {"−1.5 to 0 eV": 0.46, "−0.3 to 0 eV": 0.53, "0 to 0.3 eV": 0.55, "0 to 1.5 eV": 0.4}, "shares_at_the_fermi_level_percent": {"Sn 5p": 35, "Ca 3d": 33, "Au 5d": 7, "Sn 5s": 2, "the rest": 23}, "states_at_the_fermi_level_per_eV_per_atom_of_its_element": {"Ca 3d": 0.48, "Au 5d": 0.1, "Sn 5s": 0.038, "Sn 5p": 0.76}}, "structure": {"cell": {"a": 4.588, "b": 11.355, "c": 15.249}, "sites": [["Ca", "4c", 0, 0.1256, 0.25], ["Ca", "8f", 0, 0.4217, 0.1061], ["Au", "4c", 0, 0.8482, 0.25], ["Au", "8f", 0, 0.1101, 0.0415], ["Sn", "8f", 0, 0.2862, 0.5991]], "relaxed_in": "r²SCAN", "starting_structure": "a calculated one from the Alexandria database"}, "ground_state": {"method": "r²SCAN", "program": "our DFT code", "energy_above_hull_meV_per_atom": 91, "magnetic_order": "none"}, "notes_on_the_results": {"notes": ["Within 1.5 eV of the Fermi level the density of states, per eV and atom and averaged over about 0.1 eV, is highest (0.56) at +0.25 eV. Within 1.5 eV of the Fermi level it is lowest (0.30) at +1.05 eV."]}, "run_times": {"this_property": ["Our DFT code, r²SCAN single point with density of states, 2 runs (16 atoms, 192 k-points, 1,280-point k-mesh for the density of states): 42 s to 2.1 min each on 16 vCPUs.", "Of these, the runs added for the analysis of the shells (methods run: r²SCAN) used 11 vCPU-minutes.", "Of these, the runs added for the analysis of the Fermi level (methods run: r²SCAN) used 34 vCPU-minutes.", "A calculation may also rest on runs that weren't added for it."]}}